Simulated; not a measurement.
{"formula": "Mg7Mn", "space_group": "P-6m2", "property": "magnetic moments under pressure", "method": {"name": "r²SCAN, from cells of slightly less and more volume with the shape and atoms relaxed, at 0 K", "program": "dft", "known_error": "In our tests of r²SCAN on three strongly magnetic metals, the net moment's fall with pressure was within 12% of the measured one in two of them, but three times too small in YFe₂, and in 29 crystals whose d ln m/d ln V was 1 or more, another meta-GGA found no magnetic order in half, and typically differed by a factor of two in the rest."}, "notes": ["The remaining notes are on the crystal's structure and ground state.", "r²SCAN can give a metal moments that are too large, or that the real one lacks, and can choose the wrong order."], "values": {"log_moment_slope_with_log_volume": 0.29, "hydrostatic_bulk_modulus_GPa": 42.1}, "structure": {"cell": {"a": 6.276, "c": 5.028}, "sites": [["Mg", "1a", 0, 0, 0], ["Mg", "3j", 0.4959, 0.5041, 0], ["Mg", "3k", 0.8329, 0.1671, 0.5], ["Mn", "1d", "1/3", "2/3", 0.5]], "relaxed_in": "r²SCAN", "starting_structure": "a calculated one from the Alexandria database"}, "ground_state": {"method": "r²SCAN", "program": "dft", "energy_above_hull_meV_per_atom": 44, "magnetic_order": "ferromagnetic"}, "notes_on_the_results": {"notes": ["With 2% less and more volume (steps of 0.02 in ln V), and the shape and atoms relaxed, in the same magnetic order, the pressure changes by +0.88 and −0.81 GPa, which is a bulk modulus of 42.1 GPa. Each 1% of volume changes a by 0.34% and c by 0.32%.", "The integral of the spin density's size, which is 0.65 μB per atom, changes by −0.58% when squeezed and by +0.56% when stretched, so d ln m/d ln V is 0.29. The net moment changes by −0.017 and +0.016 μB per formula unit."]}, "run_times": {"this_property": ["r²SCAN relaxation in a fixed cell, 5 runs (8 atoms, 640 k-points, spin-polarised): from 11 s (1 step) to 60 s (3 steps) on 16 vCPUs (Intel Xeon), summing to 2.2 min."]}}